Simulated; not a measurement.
{"reaction": "[Ni(C₂H₃O₂)(H₂O)₅]⁺ + C₂H₃O₂⁻ ⇌ [Ni(C₂H₃O₂)₂(H₂O)₃] + 2 H₂O", "what": "Binding of C₂H₃O₂⁻, to give Ni(II) with 2 × acetate, at a net charge of 0", "ligand": {"name": "acetate", "as_a_neutral_molecule": "C₂H₄O₂", "SMILES_without_its_movable_protons,_and_with_its_donors_numbered": "[O-:1]C(C)=[O:2]"}, "about": "An equilibrium in water at 25 °C and infinite dilution, of the sort that decides what wet etches, cleans and polishes dissolve and keep in solution. A complex here has one central atom, and is given in its lowest form found, with whatever number of bound waters that has. Ions and ligands are crossed to fill series, so many of these species would really precipitate, polymerise or react further, or form too slowly to be seen, and none of that is considered.", "series": ["Binding of C₂H₃O₂⁻, to give M(II) with 2 × acetate, at a net charge of 0", "Binding of L, with a charge of −1, to give Ni(II) with 2 × L, at a net charge of 0", "Binding of C₂H₃O₂⁻, to give Ni(II) with n × acetate, at a net charge of +2 − n"], "method": {"solvent": "There are two models of the water, both inside a continuum. The fuller one gives each solute 12 explicit outer waters, beyond any that are bound to its centre. The other has no outer waters. The continuum has no hydrogen bonds, and hydrates small or highly charged ions too weakly, so without outer waters a reaction that neutralises charge is often too favourable by many powers of ten.", "structures": "The learned potential OrbMol-v2, with a cheap continuum and corrections from DFT, searched the number of bound waters, the donors, the protons' places, the shape and the conformation. The lowest forms were then relaxed in B3LYP-D4 by PySCF, in C-PCM water with SMD's radii, with def2-SVP on H to F, def2-TZVP on heavier atoms (less the main groups' f functions), and diffuse functions on N, chalcogens and halogens. They were ranked by their free energy in ωB97M-V, the main method, less 8 kJ/mol for each bound water, which is our estimate of its gain from outer waters. The lowest was given outer waters, as were any close second and any likely form with one or two more bound waters, which may last only among outer ones. The lowest of those was then taken, by that method and the potential's vibrations, or by DFT's own where those were in doubt. It's used in every method. The model with no outer waters uses the form from which that cluster was begun, which needn't be its own lowest. Except under its clusters, a species is described below as it is with no outer waters.", "outer_waters": "The learned potential searched about 250 arrangements of the outer waters on that form, and B3LYP-D4 relaxed the whole of the likeliest cluster in which the solute keeps its protons and ligands. Its vibrations are from one-sided differences of DFT's forces, less the potential's estimate of their anharmonic error. A solute X has the chemical potential of X(H₂O)₁₂, less that of (H₂O)₁₂ at a twelfth of the liquid's concentration. One minimum so stands for the liquid's many arrangements. Bound waters may come off as it relaxes, which leaves more than 12 outer ones, and those further ones are subtracted at water's own chemical potential. The solute's conformation isn't searched again among the waters, so it may keep an inner hydrogen bond that they would really open. A free ligand, or an ion with only water's ligands, usually has the mean of two or three independent searches. Any CCSD(T) value with outer waters is ωB97M-V's, plus what CCSD(T) changes in the reaction without them, in which each proton is for this counted as H₃O⁺ less H₂O. There is none if a species has another form among the waters.", "free_energies": "All methods share the terms for nuclear motion: a rigid rotor with B3LYP-D4's unscaled harmonic vibrations, from differences of its forces, with Grimme's free-rotor entropy for modes under about 100 cm⁻¹. Small imaginary wavenumbers, which waters' nearly free turns often give, count as real. The terms include the spin's multiplicity and the symmetry number, which for a complex and its clusters is that of its donors on the nearest ideal polyhedron, halved if it's chiral and its ligand isn't. A linear complex has the whole molecule's, if that is larger. Other forms, conformers and orbital degeneracy aren't counted. Solutes are at 1 mol/L, and water is the pure liquid.", "energies": "Final energies are single points by PySCF, in the def2-TZVPD basis with density fitting, in SMD's continuum of water at 25 °C, with SMD18's radii for Br and I and at least 2 Å for each metal. Elements past Kr have def2's scalar-relativistic core potentials, and there is no other relativity, no spin–orbit coupling and no counterpoise correction. The second continuum is C-PCM, with 1.2 times the van der Waals radii (1.32 Å for H, and at least 2.4 Å for metals) and no surface tensions. The values in a vacuum are on the same structures. There most ions with two or more negative charges don't bind their last electrons, which only the basis holds in. Open shells are unrestricted. Several fillings of the centre's open shell were tried where its levels lie close. ", "water": "With outer waters, a water molecule's chemical potential is the step from (H₂O)₁₂ to (H₂O)₁₃, by the means of about 16 searches of each. Without them, it's that of one molecule in the continuum, at 55.34 mol/L.", "properties": "Charges, spins and Wiberg's bond orders are of ωB97M-V's orbitals in SMD, in intrinsic atomic orbitals that are built on the free atoms' Hartree–Fock orbitals. The frontier levels are that calculation's too, where the lowest empty one is often a diffuse state, and the dipole is about the centre of mass.", "tests": "Of 464 species that were searched again with twice the starts, 13 came out over 14 kJ/mol lower with outer waters, which is 2.5 powers of ten in a constant, and 13 as much higher. The largest fall was 25 kJ/mol. Of 925 searches of outer waters on ions that had several, 1 ended over 25 kJ/mol above their middle one, or the lower of two. Such a stray is left out, but wouldn't be noticed in a complex with a ligand, which nearly always has only one. In 189 reactions with no outer waters, ωB97M-V/def2-QZVPPD was 2.9 kJ/mol from the main method on average (4.2% of their free energies' mean size). In 189 reactions with no outer waters, ωB97M-V by Psi4 was 0.9 kJ/mol from the main method on average (1.3% of their free energies' mean size).", "runs": "The runs below include those on rival forms, whose warnings needn't apply to the forms that are used."}, "results": [{"model": "with 12 outer waters", "equation": "[Ni(C₂H₃O₂)(H₂O)₅]⁺ + C₂H₃O₂⁻ ⇌ [Ni(C₂H₃O₂)₂(H₂O)₃] + 2 H₂O", "known_error": "Against 553 binding constants that were measured, or follow from measured constants, ωB97M-V's values with 12 outer waters were 2.5 powers of ten off on average (50% of their mean size), with a mean error of +1.8. The other methods' average misses were: PBE0-D3(BJ) 3.3, r²SCAN-D4 2.9, CCSD(T) 2.5 (on 131). Between like-charged cases that differ only in the ion or the ligand, the 2741 changes were off by 67% of their measured mean size, and 92% of the 1754 of a power of ten or more had the right sign. Within one oxidation state, the 2708 changes were off by 67% of their measured mean size, and 92% of the 1736 of a power of ten or more had the right sign. The check of ωB97M-V, whose marks were 2 powers of ten, 50% and 85%, was missed. For the 270 with a ligand that we class, like this one, as binding by one donor, the mean error was +0.3, with a standard deviation of 1.9. For the 47 with this case's charges, the mean error was +0.0, with a standard deviation of 2.1. For the 43 with this ion, the mean error was +3.4, with a standard deviation of 2.5. For the 17 with this ligand, the mean error was +0.6, with a standard deviation of 1.3.", "scatter": "Independent searches of one solute's outer waters scatter by about 6 kJ/mol, which here is a standard deviation of about 1.5 in the value.", "log₁₀ K of binding": {"ωB97M-V": 0.2, "PBE0-D3(BJ)": 0.7, "r²SCAN-D4": -0.1}, "agreement": "The 3 methods differ in sign, and span 0.8. They share the structures and the model of the water, whose errors aren't in that spread."}, {"model": "with no outer waters", "equation": "[Ni(C₂H₃O₂)(H₂O)₅]⁺ + C₂H₃O₂⁻ ⇌ [Ni(C₂H₃O₂)₂(H₂O)₃] + 2 H₂O", "known_error": "Against 553 binding constants that were measured, or follow from measured constants, ωB97M-V's values with no outer waters were 9.3 powers of ten off on average (185% of their mean size), with a mean error of +9.3. The other methods' average misses were: PBE0-D3(BJ) 10.0, r²SCAN-D4 10.1, LC-ωPBE-D3(BJ) 10.4, CCSD(T) 9.1 (on 188). Between like-charged cases that differ only in the ion or the ligand, the 2741 changes were off by 121% of their measured mean size, and 93% of the 1754 of a power of ten or more had the right sign. Within one oxidation state, the 2708 changes were off by 120% of their measured mean size, and 93% of the 1736 of a power of ten or more had the right sign. The check of ωB97M-V, whose marks were 2 powers of ten, 50% and 85%, was missed. For the 270 with a ligand that we class, like this one, as binding by one donor, the mean error was +6.9, with a standard deviation of 5.1. For the 47 with this case's charges, the mean error was +7.4, with a standard deviation of 4.2. For the 43 with this ion, the mean error was +9.3, with a standard deviation of 5.4. For the 17 with this ligand, the mean error was +5.8, with a standard deviation of 2.4.", "log₁₀ K of binding": {"ωB97M-V": 6.0, "PBE0-D3(BJ)": 6.2, "r²SCAN-D4": 6.5, "LC-ωPBE-D3(BJ)": 6.6}, "agreement": "The 4 methods agree in sign, and span 0.6, or 10% of ωB97M-V's value. They share the structures and the model of the water, whose errors aren't in that spread.", "in_another_continuum": {"ωB97M-V in C-PCM": 8.9}}], "free_energy's_parts_kJ_per_mol": {"ωB97M-V energy in a vacuum": -424.9, "ωB97M-V SMD solvation": 407.7, "B3LYP-D4 nuclear motion, with spin and symmetry": -16.9, "total with no outer waters": -34.1, "ωB97M-V change to the model with outer waters": 33.2, "total with 12 outer waters": -0.9}, "species": [{"species": "[Ni(C₂H₃O₂)(H₂O)₅]⁺", "spin": "triplet", "spins_tried": ["triplet"], "ωB97M-V_⟨S²⟩": 2.003, "coordination_number": 6, "shape": "octahedral", "opposite_each_other": ["H₂O and H₂O", "H₂O and H₂O", "H₂O and carboxyl O of C₂H₃O₂"], "bonds_to_the_centre": [{"donor": "carboxyl O of C₂H₃O₂", "B3LYP-D4_lengths_Å": [2.039], "ωB97M-V_bond_orders": [0.21]}, {"donor": "H₂O", "B3LYP-D4_lengths_Å": [2.094, 2.098, 2.1, 2.101, 2.105], "ωB97M-V_bond_orders": [0.16, 0.15, 0.16, 0.16, 0.16]}], "ωB97M-V_charges_e": {"Ni": 1.39, "C₂H₃O₂": -0.76, "H₂O, on average": 0.07}, "ωB97M-V_spin_on_the_centre": 1.77, "most_positive_proton": {"on": "O", "ωB97M-V_charge_e": 0.434, "B3LYP-D4_bond_length_Å": 0.971}, "ωB97M-V_levels_eV": {"highest filled": -10.2, "lowest empty": 0.502}, "ωB97M-V_dipole_D": 8.25, "ωB97M-V_SMD_solvation_energy_kJ_per_mol": -318.7, "B3LYP-D4_zero_point_energy_kJ_per_mol": 459.9, "symmetry_number": 4, "searched": {"relaxations by the learned potential": 528, "constitutions ranked by DFT": 34, "forms that DFT began to relax": 11}, "other_forms": [{"form": "[Ni(C₂H₃O₂)(H₂O)₄]⁺", "spin": "triplet", "shape": "octahedral", "donors": {"carboxyl O of C₂H₃O₂": 2, "H₂O": 4}, "free_energy_above_it_with_no_outer_waters_kJ_per_mol": {"ωB97M-V": 4.4, "PBE0-D3(BJ)": 5.3, "r²SCAN-D4": 6.5, "LC-ωPBE-D3(BJ)": 1.3}}], "its_clusters_with_outer_waters": [{"hydrogen_bonds_given_to_the_outer_waters": 9, "hydrogen_bonds_taken_from_them": 6, "ωB97M-V_charge_on_them_e": 0.3, "B3LYP-D4_bonds_to_the_centre_Å": {"carboxyl O of C₂H₃O₂": [2.09], "H₂O": [2.078, 2.081, 2.099, 2.113, 2.121]}, "ωB97M-V_chemical_potential_less_that_with_no_outer_waters_kJ_per_mol": -18.9}]}, {"species": "C₂H₃O₂⁻", "spin": "singlet", "ωB97M-V_most_negative_donor's_charge_e": -0.8, "ωB97M-V_levels_eV": {"highest filled": -9.431, "lowest empty": 1.207}, "ωB97M-V_dipole_D": 5.56, "ωB97M-V_SMD_solvation_energy_kJ_per_mol": -301.2, "B3LYP-D4_zero_point_energy_kJ_per_mol": 126.5, "symmetry_number": 1, "searched": {"relaxations by the learned potential": 132, "constitutions ranked by DFT": 1, "forms that DFT began to relax": 1}, "its_clusters_with_outer_waters": [{"hydrogen_bonds_given_to_the_outer_waters": 0, "hydrogen_bonds_taken_from_them": 5, "ωB97M-V_charge_on_them_e": -0.38, "ωB97M-V_chemical_potential_less_that_with_no_outer_waters_kJ_per_mol": -10.3}, {"hydrogen_bonds_given_to_the_outer_waters": 0, "hydrogen_bonds_taken_from_them": 6, "ωB97M-V_charge_on_them_e": -0.39, "ωB97M-V_chemical_potential_less_that_with_no_outer_waters_kJ_per_mol": -15.6}, {"hydrogen_bonds_given_to_the_outer_waters": 0, "hydrogen_bonds_taken_from_them": 5, "ωB97M-V_charge_on_them_e": -0.39, "ωB97M-V_chemical_potential_less_that_with_no_outer_waters_kJ_per_mol": -14.6}]}, {"species": "[Ni(C₂H₃O₂)₂(H₂O)₃]", "spin": "triplet", "spins_tried": ["triplet"], "ωB97M-V_⟨S²⟩": 2.003, "coordination_number": 6, "shape": "distorted octahedral", "opposite_each_other": ["H₂O and H₂O", "H₂O and carboxyl O of C₂H₃O₂", "carboxyl O of C₂H₃O₂ and carboxyl O of C₂H₃O₂"], "bonds_to_the_centre": [{"donor": "carboxyl O of C₂H₃O₂", "B3LYP-D4_lengths_Å": [2.027, 2.126, 2.13], "ωB97M-V_bond_orders": [0.21, 0.16, 0.17]}, {"donor": "H₂O", "B3LYP-D4_lengths_Å": [2.087, 2.104, 2.113], "ωB97M-V_bond_orders": [0.17, 0.15, 0.15]}], "ωB97M-V_charges_e": {"Ni": 1.37, "C₂H₃O₂, on average": -0.77, "H₂O, on average": 0.05}, "ωB97M-V_spin_on_the_centre": 1.77, "most_positive_proton": {"on": "O", "ωB97M-V_charge_e": 0.432, "B3LYP-D4_bond_length_Å": 0.971}, "ωB97M-V_levels_eV": {"highest filled": -9.794, "lowest empty": 0.642}, "ωB97M-V_dipole_D": 10.25, "ωB97M-V_SMD_solvation_energy_kJ_per_mol": -150.5, "B3LYP-D4_zero_point_energy_kJ_per_mol": 460.4, "symmetry_number": 1, "searched": {"relaxations by the learned potential": 660, "constitutions ranked by DFT": 61, "forms that DFT began to relax": 11}, "other_forms": [{"form": "[Ni(C₂H₃O₂)₂(H₂O)₄]", "spin": "triplet", "shape": "octahedral", "donors": {"carboxyl O of C₂H₃O₂": 2, "H₂O": 4}, "free_energy_above_it_with_no_outer_waters_kJ_per_mol": {"ωB97M-V": 2.6, "PBE0-D3(BJ)": -0.3, "r²SCAN-D4": -0.7, "LC-ωPBE-D3(BJ)": 4.3}}, {"form": "[Ni(C₂H₃O₂)₂(H₂O)₂]", "spin": "triplet", "shape": "octahedral", "donors": {"carboxyl O of C₂H₃O₂": 4, "H₂O": 2}, "free_energy_above_it_with_no_outer_waters_kJ_per_mol": {"ωB97M-V": 1.2, "PBE0-D3(BJ)": 4.1, "r²SCAN-D4": 4.0, "LC-ωPBE-D3(BJ)": -0.2}}], "B3LYP-D4_harmonic_wavenumbers_cm⁻¹": "41i 20i 25 49 51 67 72 89 121 131 143 157 164 167 189 204 228 265 287 305 325 343 451 456 467 470 521 578 586 612 623 645 673 691 929 964 1014 1018 1026 1044 1048 1343 1350 1396 1402 1421 1423 1456 1495 1523 1545 1575 1583 1606 2985 3042 3044 3125 3130 3162 3166 3748 3751 3797 3822 3827", "B3LYP-D4_atoms_Å": "Ni 0.000 0.000 0.000; O -1.520 2.592 -1.332; C -1.819 1.485 -1.856; C -2.864 1.434 -2.948; O -1.305 0.369 -1.506; H -3.802 1.049 -2.513; H -3.054 2.431 -3.367; H -2.558 0.738 -3.742; O 1.858 -0.222 -1.019; C 2.417 -0.521 0.083; C 3.896 -0.779 0.149; O 1.705 -0.566 1.137; H 4.274 -1.149 -0.813; H 4.133 -1.485 0.956; H 4.400 0.177 0.373; O 0.386 2.024 0.333; O -1.449 0.047 1.525; O -0.420 -2.048 -0.308; H -0.346 2.414 -0.242; H 0.193 2.294 1.244; H -1.919 0.896 1.583; H -2.146 -0.620 1.416; H -0.177 -2.608 0.447; H -1.361 -2.225 -0.466", "forms_compared_with_outer_waters": {"about": "Each is from its own search, and as DFT left it. Their free energies are by ωB97M-V and the learned potential's vibrations, and are unsure by about 10 kJ/mol. ", "forms": [{"form": "[Ni(C₂H₃O₂)₂(H₂O)₃]", "spin": "triplet", "shape": "octahedral", "donors": {"carboxyl O of C₂H₃O₂": 3, "H₂O": 3}, "free_energy_kJ_per_mol": 0}, {"form": "[Ni(C₂H₃O₂)₂(H₂O)₄]", "spin": "triplet", "shape": "octahedral", "donors": {"carboxyl O of C₂H₃O₂": 2, "H₂O": 4}, "free_energy_kJ_per_mol": 0}]}, "its_clusters_with_outer_waters": [{"hydrogen_bonds_given_to_the_outer_waters": 5, "hydrogen_bonds_taken_from_them": 8, "ωB97M-V_charge_on_them_e": -0.03, "B3LYP-D4_bonds_to_the_centre_Å": {"carboxyl O of C₂H₃O₂": [2.074, 2.153, 2.155], "H₂O": [2.075, 2.081, 2.087]}, "ωB97M-V_chemical_potential_less_that_with_no_outer_waters_kJ_per_mol": -17.2}], "the_first_cluster's_B3LYP-D4_atoms_Å": "Ni 0.000 0.000 0.000; O -1.828 2.730 -0.490; C -2.232 1.728 -1.138; C -3.533 1.809 -1.896; O -1.607 0.611 -1.160; H -4.342 1.542 -1.195; H -3.716 2.830 -2.254; H -3.554 1.096 -2.730; O 1.654 -0.096 -1.376; C 2.407 -0.548 -0.456; C 3.842 -0.883 -0.728; O 1.916 -0.684 0.710; H 4.000 -1.108 -1.791; H 4.168 -1.724 -0.100; H 4.453 -0.004 -0.463; O 0.547 1.958 0.443; O -1.089 -0.174 1.757; O -0.444 -1.975 -0.508; H -0.266 2.440 0.141; H 0.604 2.135 1.416; H -1.482 0.702 2.013; H -1.859 -0.796 1.721; H -0.118 -2.571 0.206; H -1.412 -2.116 -0.604; O -5.883 0.763 4.746; H -5.312 0.444 5.463; H -6.650 0.168 4.766; O 0.492 2.414 3.160; H 0.744 1.500 3.423; H -0.485 2.400 3.137; O -2.993 -2.577 -3.655; H -3.757 -2.385 -4.219; H -2.361 -1.825 -3.806; O -4.598 0.826 2.276; H -4.255 -0.074 2.086; H -5.050 0.759 3.147; O -3.138 -1.735 -1.053; H -2.763 -0.839 -1.196; H -3.222 -2.124 -1.957; O -3.373 -1.630 1.632; H -3.421 -1.846 0.671; H -3.492 -2.465 2.108; O -2.269 2.207 2.331; H -3.168 1.786 2.363; H -2.186 2.554 1.423; O -1.294 -0.462 -3.798; H -0.340 -0.700 -3.880; H -1.383 -0.084 -2.899; O 1.056 -0.333 3.502; H 0.226 -0.433 2.984; H 1.741 -0.451 2.821; O -3.458 4.902 0.040; H -2.893 4.125 -0.180; H -3.613 4.824 0.993; O 1.404 -1.101 -3.889; H 1.904 -0.564 -4.521; H 1.617 -0.721 -3.003; O 0.990 -3.214 1.481; H 1.502 -2.384 1.378; H 0.607 -3.156 2.369"}], "run_times": ["a search by a learned potential (OrbMol-v2, with a cheap continuum), with single points by B3LYP-D4 in C-PCM water in PySCF, 3 runs (3 to 23 atoms): 18 to 430 s each on 8 vCPUs (AMD EPYC, Intel Xeon).", "relaxation of the likeliest forms by B3LYP-D4 in C-PCM water, in PySCF, 2 runs (23 atoms): 602 to 1,245 s each on 8 vCPUs (AMD EPYC, Intel Xeon).", "a search by a learned potential (OrbMol-v2, with a cheap continuum), with single points and forces by B3LYP-D4 in C-PCM water in PySCF, 2 runs (23 atoms): 518 to 701 s each on 8 vCPUs (AMD EPYC, Intel Xeon).", "relaxation of the likeliest forms by B3LYP-D4 in C-PCM water, in PySCF, 2 runs (3 to 7 atoms): 17 to 29 s each on 4 vCPUs (AMD EPYC).", "vibrations by B3LYP-D4 in C-PCM water, in PySCF, 2 runs (3 to 7 atoms): 5 to 31 s each on 4 vCPUs (AMD EPYC).", "def2-TZVPD single points in PySCF, in four functionals in SMD water, and in ωB97M-V also in C-PCM and a vacuum, 8 runs (3 to 24 atoms): 11 to 1,670 s each on 4 vCPUs (AMD EPYC).", "vibrations by B3LYP-D4 in C-PCM water, in PySCF, 5 runs (20 to 27 atoms): 662 to 1,531 s each on 16 vCPUs (AMD EPYC).", "a search of outer waters by a learned potential (OrbMol-v2, with a cheap continuum), 6 runs (43 to 63 atoms): 577 to 1,465 s each on 32 vCPUs (AMD EPYC, Intel Xeon).", "relaxation with outer waters by B3LYP-D4 in C-PCM water, in PySCF, 3 runs (59 to 63 atoms): 831 to 1,478 s each on 32 vCPUs (AMD EPYC).", "vibrations with outer waters by B3LYP-D4 in C-PCM water, in PySCF, 12 runs (43 to 60 atoms): 1,061 to 2,783 s each on 32 vCPUs (AMD EPYC, Intel Xeon).", "def2-TZVPD single points in PySCF, in three functionals in SMD water, 3 runs (59 to 63 atoms): 1,012 to 1,997 s each on 32 vCPUs (AMD EPYC, Intel Xeon).", "relaxation with outer waters by B3LYP-D4 in C-PCM water, in PySCF, 3 runs (43 atoms): 378 to 845 s each on 16 vCPUs (AMD EPYC).", "def2-TZVPD single points in PySCF, in three functionals in SMD water, 3 runs (43 atoms): 897 to 1,159 s each on 8 vCPUs (AMD EPYC).", "a search by a learned potential (OrbMol-v2, with a cheap continuum), with single points by B3LYP-D4 in C-PCM water in PySCF (27 atoms): 448 s on 16 vCPUs (AMD EPYC).", "relaxation of the likeliest forms by B3LYP-D4 in C-PCM water, in PySCF, 2 runs (27 atoms): 607 to 1,169 s each on 16 vCPUs (Intel Xeon).", "a search by a learned potential (OrbMol-v2, with a cheap continuum), with single points and forces by B3LYP-D4 in C-PCM water in PySCF, 2 runs (27 atoms): 597 to 1,010 s each on 16 vCPUs (Intel Xeon).", "def2-TZVPD single points in PySCF, in four functionals in SMD water, and in ωB97M-V also in C-PCM and a vacuum, 4 runs (27 atoms): 858 to 1,060 s each on 8 vCPUs (AMD EPYC, Intel Xeon)."]}